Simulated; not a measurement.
{"material": "amorphous Si₉₅Al₅ oxynitride with 52% N", "family": "silicate glasses and oxynitrides", "design": {"base": "Si", "second": "Al", "second_percent": 5, "third": null, "third_percent": 0, "fourth": null, "fourth_percent": 0, "nitrogen": 52}, "nominal_atomic_percent": {"Al": 1.95, "N": 31.75, "O": 29.3, "Si": 37.0}, "method": "The learned potential PET-MAD-S 1.6 cooled 6 melts of about 100 atoms (starting temperature 3600 to 4400 K) at 80 to 96 K/ps, with its pressure corrected to DFT's, to 45% of their starting temperature, and then to 300 K in a few ps. r²SCAN+rVV10 then relaxed each glass's atoms and volume at 0 K. Springs kept the hot anions from pairing. So fast a quench leaves more disorder than a real glass has, and the composition may really crystallise or unmix. VASP then calculated the cells in r²SCAN+rVV10 at one k-point, without spin. A cell counts as relaxed if no force is over 0.15 eV/Å. A learned potential proposes how the ions follow a strain or a field, and directions in which it slides are pinned. That can leave one cell's modulus a fifth too high. The moduli are Voigt's averages, an upper bound. Neighbours are counted within 1.32 times the cation's usual distance to its three nearest anions, and their means are over the cations. The mean bond length averages each kind of bond's median. The formation energy is from the elements' crystals and molecules, whose runs had their own cutoff and k-meshes, with no correction. The electrons' responses are plain r²SCAN's. The spectrum is of independent electrons on a finer mesh, with the empty bands raised by HSE06's shift. Tauc's line is fitted where α is 30,000 to 200,000 per cm, and no gap is given where it ends well below the cells' lowest transitions. The index is at 633 nm, from ε∞ in a finite field, with that spectrum's dispersion.", "check_against_measurements": {"summary": "Against measurements on dense films and bulk glasses of oxides and oxynitrides, this method's mean error, and its root-mean-square error in a change, were: density 1% low and 5% (45 cases); Young's modulus 18% low and 21% (29 cases); index 1% high and 3% (34 cases); dielectric constant κ 3% low and 37% (76 cases); Tauc gap 13% low and 23% (31 cases, and 1 with no value). Over amorphous materials of all sorts, they were 1% high and 2% for 50 bond lengths, and 1% high and 13% for 53 coordination numbers. No formation energy or thermal conductivity was compared.", "properties": {"density": {"bar": "met", "least_change_taken_as_resolved": "12%"}, "Young's modulus": {"bar": "missed, with an error in a change of 21% (23% among films), against a bar of 11% and 64% for predicting no change", "least_change_taken_as_resolved": "26%"}, "refractive index": {"bar": "missed, with an error in a change of 4.1% among films, against a bar of 3.5% and 19% for predicting no change", "least_change_taken_as_resolved": "7%"}, "dielectric constant κ": {"bar": "missed, with an error in a change of 37% (45% among films), against a bar of 15% and 90% for predicting no change", "least_change_taken_as_resolved": "57%"}, "Tauc gap": {"bar": "missed, with an error in a change of 23%, against a bar of 9% and 39% for predicting no change", "least_change_taken_as_resolved": "26%"}, "mean bond length": {"bar": "missed, with an error in a change of 2.7% among films, against a bar of 2% and 22% for predicting no change", "least_change_taken_as_resolved": "4%"}, "mean coordination number": {"bar": "missed, with an error in a change of 13% (15% among films), against a bar of 10% and 69% for predicting no change", "least_change_taken_as_resolved": "17%"}}}, "density_g_per_cm3": {"mean": 2.75, "standard_error": 0.06, "cells": 6}, "youngs_modulus_gpa": {"mean": 165.608, "standard_error": 8.313, "cells": 6}, "refractive_index": {"mean": 1.772, "standard_error": 0.026, "cells": 4}, "static_dielectric_constant": {"mean": 6.131, "standard_error": 0.322, "cells": 4}, "tauc_gap_ev": {"mean": 5.24, "standard_error": 0.106, "cells": 4}, "mean_coordination": {"mean": 3.996, "standard_error": 0.015, "cells": 6}, "mean_bond_length_angstrom": {"mean": 1.702, "standard_error": 0.002, "cells": 6}, "formation_energy_ev_per_atom": {"mean": -1.882, "standard_error": 0.004, "cells": 6}, "reuss_lower_bound_on_youngs_modulus_gpa": 158.909, "neighbours": {"Al": {"N": {"number": 2.333, "median_distance_angstrom": 1.881}, "O": {"number": 1.75, "median_distance_angstrom": 1.735}}, "N": {"Al": {"number": 0.146, "median_distance_angstrom": 1.881}, "Si": {"number": 2.844, "median_distance_angstrom": 1.735}}, "O": {"Al": {"number": 0.119, "median_distance_angstrom": 1.735}, "Si": {"number": 1.955, "median_distance_angstrom": 1.632}}, "Si": {"N": {"number": 2.448, "median_distance_angstrom": 1.735}, "O": {"number": 1.543, "median_distance_angstrom": 1.632}}}, "spectrum": {"note": "Near and below the gap it includes the defect states that so fast a quench leaves.", "photon_energy_ev": [4.2, 4.7, 5.2, 5.7, 6.2, 6.7, 7.2, 7.7, 8.2], "epsilon_2": [0.001, 0.01, 0.064, 0.101, 0.276, 0.485, 0.863, 1.285, 1.808]}, "notes_on_the_results": {"remarks": ["HSE06's highest filled and lowest empty levels at Γ, which may be a defect's, lie 4.29, 4.65, 4.75, 4.45 eV apart in the cells. It puts the six levels on each side of the gap 0.96 eV further apart, on average, than r²SCAN does.", "Tauc's line is fitted to the cells' mean r²SCAN spectrum of independent electrons, raised by that much, where α is 30,000 to 200,000 cm⁻¹. α first reaches 10,000 cm⁻¹ at 5.25 eV and 100,000 cm⁻¹ at 6.90 eV.", "The cells' own indices are 1.811, 1.795, 1.692, 1.787, and those cells' mean density is 2.728 g/cm³."]}, "run_times": ["melt and quench on the learned potential PET-MAD-S 1.6 (with VASP's single points, to correct its pressure), 6 runs (100 to 103 atoms): 3,678 to 7,796 s each on 4 vCPUs (Intel Xeon).", "r²SCAN+rVV10 relaxation in VASP, 6 runs (100 to 103 atoms): 203 to 401 s each on 16 vCPUs (AMD EPYC).", "r²SCAN response to a field in VASP, 4 runs (100 to 103 atoms): 481 to 1,206 s each on 16 vCPUs (AMD EPYC, Intel Xeon).", "r²SCAN+rVV10 force constants in VASP, 4 runs (100 to 103 atoms): 347 to 858 s each on 16 vCPUs (AMD EPYC, Intel Xeon).", "r²SCAN+rVV10 elastic constants in VASP, 6 runs (100 to 103 atoms): 566 to 993 s each on 16 vCPUs (AMD EPYC, Intel Xeon).", "HSE06 levels in VASP, 4 runs (100 to 103 atoms): 84 to 143 s each on 16 vCPUs (AMD EPYC, Intel Xeon).", "r²SCAN optical spectrum in VASP, 4 runs (100 to 103 atoms): 413 to 658 s each on 16 vCPUs (AMD EPYC, Intel Xeon)."]}